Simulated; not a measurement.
{"formula": "PaFeSi2", "space_group": "Pnma", "property": "relaxed structure and formation energy", "method": {"name": "r²SCAN", "program": "dft", "known_error": "On compounds of Pa to Cm in our tests, with or without rVV10, it missed over 50 measured formation enthalpies by 0.07 to 0.08 eV per atom and 147 volumes by 2.2% on average. Its competing phases and elements may have used any of our builds. Put on one zero, their energies agreed within 0.13 meV per atom in nine of ten, but about one magnetic run in fifty ended in another state."}, "notes": ["A learned potential took the relaxation's first steps, and DFT finished it. No distortion of lower symmetry was looked for, except any that an order of spins or orbitals brings, so the crystal may be unstable against one.", "The values with spin–orbit coupling rest on a further run, with no atom moved and the spins started along c. All the others leave it out. With Pa to Cm we haven't tested the coupling's effect on the formation energy against measurement, and it can differ much between functionals and between programs.", "The hull is built from a list of measured and predicted phases of these elements, in the same method. Most of those were relaxed by a learned potential and then loosely by DFT, which in a few left the potential's cell as it was.", "In our tests the cohesive energies of 22 transition metals missed by 0.4 eV per atom on average, and a compound carries its elements' errors in proportion.", "In our tests the cohesive energies of Th to Cm missed by up to 1 eV per atom.", "The states at the Fermi level are averaged over about 0.1 eV.", "A label such as Si1 counts that element's sites, in the structure's order.", "Our list of phases has no other structure of this formula, so none was compared.", "Few compounds of Pa have been made, so a missing competing phase is likelier than usual.", "r²SCAN puts the magnetic metals Cr, Fe and Co too low in energy beside many of their compounds, so one that has been made can seem unstable, most of all where that element is among its competing phases. In our tests, the formation energies of CoSb, Co₂P, Zr₂Co, HfCo₂, FeGe, FeSi and Cr₃Si lay about 0.1 to 0.2 eV per atom above measured ones, but those of Pt's alloys with Cr or Fe (CrPt₃, FePt, FePt₃ and Fe₃Pt) lay about as far below.", "Protactinium has no stable isotope, so this crystal is radioactive.", "DFT can miss strong correlation in the 5f bands of protactinium, so the real states at the Fermi level may be quite different.", "r²SCAN can give a metal moments that are too large, or that the real one lacks, and can choose the wrong order."], "values": {"formation_energy_eV_per_atom": -0.545, "energy_above_hull_meV_per_atom": 0, "cohesive_energy_eV_per_atom": 5.64, "band_gap_eV": 0.0, "states_at_fermi_level_per_eV_per_atom": 0.69, "unenhanced_sommerfeld_coefficient_mJ_per_K2_per_mol_of_atoms": 1.62, "density_g_per_cm3": 8.85, "volume_Å3_per_atom": 16.08, "magnetic_order": "antiferromagnetic", "kind_of_order_is_decided_in_this_method": true, "net_moment_μB_per_formula_unit": 0.0, "formation_energy_with_spin_orbit_eV_per_atom": -0.566, "band_gap_with_spin_orbit_eV": 0.0, "states_at_fermi_level_with_spin_orbit_per_eV_per_atom": 0.69, "dimensions_of_bonding": 3, "is_polar": false, "nearest_neighbours_Å": {"Fe–Si": 2.28, "Pa–Fe": 2.91}, "neighbours": {"Pa": "3 Fe (2 at 2.91 and 1 at 3.12 Å), 10 Si at 2.93 to 3.33 Å and 2 Pa at 3.87 Å [2 more Fe at 3.51 Å]", "Fe": "5 Si at 2.28 to 2.36 Å, 3 Pa (2 at 2.91 and 1 at 3.12 Å) and 2 Fe at 2.99 Å", "Si1": "2 Fe at 2.28 and 2.36 Å, 2 Si at 2.46 Å and 5 Pa (2 at 2.97, 1 at 3.01 and 2 at 3.02 Å)", "Si2": "3 Fe (1 at 2.29 and 2 at 2.35 Å), 2 Si at 2.46 Å and 4 Pa (1 at 2.93, 2 at 2.99 and 1 at 3.18 Å) [1 more Pa at 3.33 Å]"}, "lowest_mixture_of_other_formulas": [{"formula": "Pa2Fe3Si5", "space_group": "C2/c", "share_of_atoms": 0.625, "formation_energy_eV_per_atom": -0.518, "structure_is_by_analogy": true}, {"formula": "Pa2FeSi3", "space_group": "Imm2", "share_of_atoms": 0.375, "formation_energy_eV_per_atom": -0.521, "structure_is_by_analogy": true}], "energy_above_that_mixture_meV_per_atom": -26}, "structure": {"cell": {"a": 6.469, "b": 4.002, "c": 9.942}, "sites": [["Pa", "4c", 0.1757, 0.25, 0.1214], ["Fe", "4c", 0.4987, 0.25, 0.8885], ["Si", "4c", 0.1507, 0.25, 0.8188], ["Si", "4c", 0.1875, 0.25, 0.4161]], "relaxed_in": "r²SCAN", "before_relaxation": {"source": "a calculated one from the Alexandria database", "space_group": "Pnma", "cell": {"a": 6.473, "b": 4.002, "c": 9.959}, "sites": [["Pa", "4c", 0.1751, 0.25, 0.1221], ["Fe", "4c", 0.4971, 0.25, 0.8907], ["Si", "4c", 0.1475, 0.25, 0.8177], ["Si", "4c", 0.1922, 0.25, 0.4165]]}}, "notes_on_the_results": {"notes": ["The formation energy is relative to tetragonal Pa, ferromagnetic bcc Fe and diamond Si.", "The relaxed crystal is itself among the listed phases, one from Alexandria."]}, "run_times": {"relaxation_and_ground_state": ["The learned potential PET-OMat, first guess at the structure, which DFT may not use (16 atoms): 9 s on 4 vCPUs (AMD EPYC).", "r²SCAN single point, 2 runs (16 atoms): 8 s (126 k-points, light settings) and 12 s (36 k-points, spin-polarised) on 4 vCPUs (AMD EPYC).", "r²SCAN single point, 23 runs (spin-polarised): from 7 s (16 atoms, 144 k-points, light settings) to 1.7 min (16 atoms, 384 k-points) on 16 vCPUs, summing to 15 min.", "r²SCAN relaxation, 4 runs (spin-polarised): from 30 s (16 atoms, 168 k-points, 6 steps) to 2.1 min (32 atoms, 90 k-points, 6 steps) on 16 vCPUs (Intel Xeon), summing to 4.8 min.", "r²SCAN single point, 4 runs (16 atoms, spin-polarised, light settings): from 38 s (120 k-points) to 2.9 min (126 k-points) on 16 vCPUs, summing to 5.3 min.", "r²SCAN single point with band energies (32 atoms, 192 k-points, bands at 153 k-points, spin-polarised): 3.2 min on 16 vCPUs (Intel Xeon).", "r²SCAN single point with density of states (32 atoms, 48 k-points, 384-point k-mesh for the density of states, spin-polarised): 5.7 min on 16 vCPUs (Intel Xeon).", "r²SCAN+SOC single point with density of states (32 atoms, 48 k-points, 384-point k-mesh for the density of states): 2.5 min on 16 vCPUs (AMD EPYC).", "Together these used 9.7 vCPU-hours."]}}